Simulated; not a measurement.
{"formula": "RbTbSe2", "space_group": "R-3m", "property": "the f ion's valence, multiplet and levels, and the gap that they leave", "method": {"name": "the Hubbard-I limit, starting from the crystal as relaxed in r²SCAN+rVV10", "program": "Elk 10.2.4; Quantum ESPRESSO 7.5 for the free ion's tabulated level and orbital", "run_in": "PBEsol", "as_run": ["Hubbard-I limit, from all-electron PBEsol without spin in Elk, with Tb's 4f electrons held in its core. The model omits their mixing with the bands, and their crystal field. The count is changed on every Tb at once, so a dilute one's levels may differ."], "by_quantity": ["effective moment of the f ion: the free ion's multiplets, at 300 K", "position of the lowest empty 4f level, valence of the f ion: Hubbard-I limit"], "in_general": "All-electron PBEsol holds the f electrons in the core. Half an electron more or fewer gives the energy to gain or lose one. The free ion's multiplets are added, scaled to the lanthanides' measured spectra and ionisation energies (NIST). Mixing, crystal field and relaxation are left out. The loss energy is within 0.4 eV of EuO's and Ce₂O₃'s measured gaps, the gain energy 1 eV under Eu₂O₃'s (arXiv:1203.6771, cond-mat/0503667). Elk gives the crystal's levels, Quantum ESPRESSO the free ion's level and orbital, and TRIQS its multiplets. Our own scripts integrate the orbital's repulsion, add these up and choose the valence.", "caveats": ["PBEsol puts the filled bands too high.", "The f level, and any gap that it sets, moves by about 0.3 eV with the size of the sphere in which the f electrons are held.", "Our PAW files hold the 4f electrons of Tb in the core, as those of a trivalent ion, so its 4f moments and levels are left out unless a method treats that shell by name."]}, "notes": ["Hubbard-I limit, from all-electron PBEsol without spin in Elk, with Tb's 4f electrons held in its core. The model omits their mixing with the bands, and their crystal field. The count is changed on every Tb at once, so a dilute one's levels may differ."], "structure": {"cell": {"a": 4.207, "c": 23.691}, "sites": [["Rb", "3a", 0, 0, 0], ["Tb", "3b", 0, 0, 0.5], ["Se", "6c", 0, 0, 0.2327]], "relaxed_in": "r²SCAN+rVV10", "starting_structure": "a measured one from the Crystallography Open Database"}, "values": {"f_ion's_valence_in_the_Hubbard-I_limit": 3, "energy_to_lift_an_f_electron_into_the_empty_bands_in_the_Hubbard-I_limit_in_eV": 3.6, "energy_to_bring_an_electron_from_the_filled_bands_into_the_f_shell_in_the_Hubbard-I_limit_in_eV": 4.4, "gap_in_the_Hubbard-I_limit_where_it_is_zero_or_a_4f_level_sets_it_in_eV": null, "PBEsol_gap_of_the_bands_other_than_f_at_the_valence_in_the_Hubbard-I_limit_in_eV": 1.7, "free_f_ion's_effective_moment_at_300_K_in_μB": 9.7}, "notes_on_the_results": {"notes": ["Tb is trivalent here, with eight 4f electrons. For each Tb, it would cost 3.6 eV to lift one into the empty bands and 4.4 eV to bring one in from the filled bands.", "With trivalent Tb, the other bands have a gap of 1.7 eV, which PBEsol usually makes 1 to 2 eV too small. PBEsol puts the filled bands too high. With Eu³⁺ filling the cells of 15 hosts, the cost of gaining an electron came out 0.2 to 2 eV under the peak of its charge-transfer absorption in them (Dorenbos, J. Mater. Chem. C 11, 8129, 2023), and least so beside Ti, V or S. The 4f levels lie outside that gap, though they may lie just inside the true one.", "Before rounding, the two costs add up to 8.1 eV. Of that, 1.7 eV is the bands' gap, and −1.3 eV comes from Hund's rules and spin–orbit coupling. The other 7.7 eV is mostly the screened repulsion U between evenly spread 4f electrons, and partly the Fermi level's shift as the other bands fill or empty.", "The free ion's ground multiplet is ⁷F6, with g = 1.49 and a saturated moment of 9.0 μB, and the next lies 259 meV higher. Its effective moment at 300 K is 9.7 μB.", "Leaving the ion in an excited multiplet gives further strong peaks, which cost up to 7.6 eV more in photoemission (4.5 for the strongest peak), and up to 3.3 eV more in inverse photoemission."]}, "run_times": {"this_calculation": ["Elk, PBEsol all-electron ground state with f electrons in the core, 3 runs (4 atoms): 44 s to 2.6 min each on 4 vCPUs (Intel Xeon), summing to 4.5 min."]}}